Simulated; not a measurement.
{"formula": "BaZnF4", "space_group": "Cmc2_1", "property": "relaxed structure and ground state", "method": {"name": "r²SCAN+D3", "program": "dft", "in_general": "The crystal is relaxed with density functional theory in a plane-wave PAW code, using r²SCAN+D3, with spin. That is r²SCAN, a meta-GGA functional, with the D3(BJ) correction for dispersion forces. DFT starts from a learned potential's guess (PET-MAD or PET-OMat) where that lies near the starting structure, and from the starting structure too where the guess goes far. A few collinear magnetic orders are tried wherever a moment survives, and the relaxation keeps the starting symmetry unless such an order lowers it. All this is at 0 K, for perfectly ordered crystals, without zero-point energy, spin–orbit coupling or a Hubbard U. D3 adds an attraction between pairs of atoms, whose strength goes by their elements and their numbers of neighbours. It is used with Becke–Johnson damping and without its three-body term. D4 has one, but its pair terms differ too, since they depend on charges and have other fitted numbers. In the binding between layers, chains or molecules, that difference outweighed the triples in about half of 38 crystals that we compared. For some elements the pairs' strength can change abruptly with the number of neighbours, which put steps of up to 75 meV per atom in the energies of their measured crystals as we scaled the cells. Such steps turned up with Cr, Mn, Fe, Co, Ni, Ge, Mo, Tc, Ru, Pd, In, Sn, W, Re, Tl and Pb, though seldom with some of them."}, "values": {"volume_Å3_per_atom": 14.62, "density_g_per_cm3": 5.27, "formation_energy_eV_per_atom": -3.426, "band_gap_eV": 5.45, "least_direct_gap_eV": 5.45, "magnetic_order": "none"}, "structure": {"cell": {"a": 4.209, "b": 14.401, "c": 5.79}, "sites": [["Ba", "4a", 0, 0.1455, 0], ["Zn", "4a", 0, 0.4112, 0.0357], ["F", "4a", 0, 0.0779, 0.5441], ["F", "4a", 0, 0.3007, 0.2407], ["F", "4a", 0, 0.3295, 0.7654], ["F", "4a", 0, 0.4724, 0.3581]], "relaxed_in": "r²SCAN+D3", "starting_structure": "a measured one from the Crystallography Open Database", "before_relaxation": {"space_group": "Cmc2_1", "cell": {"a": 4.204, "b": 14.573, "c": 5.848}, "sites": [["Ba", "4a", 0, 0.1474, 0], ["Zn", "4a", 0, 0.413, 0.037], ["F", "4a", 0, 0.0807, 0.5455], ["F", "4a", 0, 0.3022, 0.2374], ["F", "4a", 0, 0.3336, 0.7662], ["F", "4a", 0, 0.4712, 0.3626]]}}, "measured": ["Measured at 290 K: a = 4.204 Å, b = 14.573 Å and c = 5.848 Å (Posse et al., Acta Crystallographica B, 2009; COD 2104455). The relaxed volume is 2.0% smaller. In the measured cell, the relaxed fractional coordinates put every atom within 0.06 Å of its measured place."], "notes_on_the_results": {"notes": ["Relaxed BaZnF₄: space group Cmc2_1, 12 atoms in the primitive cell, 14.62 Å³ per atom, 5.27 g/cm³", "Neighbours: Ba has 11 F at 2.63 to 3.30 Å [2 more F at 3.87 Å]. Zn has 6 F at 1.96 to 2.11 Å [ZnF₆ octahedron, angles 79 to 96°]. F1 has 2 Zn at 2.11 Å (171° apart) and 3 Ba (1 at 2.81, 1 at 3.23 and 1 at 3.30 Å). F2 has 1 Zn at 1.99 Å and 3 Ba (1 at 2.63 and 2 at 2.70 Å). F3 has 1 Zn at 1.96 Å and 3 Ba (2 at 2.63 and 1 at 2.98 Å). F4 has 2 Zn at 1.97 and 2.06 Å (147° apart) and 2 Ba at 2.83 Å. The shortest Ba–Zn distance is 3.51 Å and Zn–Zn 3.86 Å.", "Formation energy: −3.426 eV per atom, from bcc Ba (space group Im-3m), hcp Zn (space group P6_3/mmc) and F₂ molecules.", "Magnetism: no moments survive from a start with parallel spins.", "Band gap (r²SCAN+D3): 5.45 eV, direct, at Γ."]}, "run_times": {"this_calculation": ["r²SCAN+D3 single point, 2 runs (12 atoms): 13 s (216 k-points) and 19 s (48 k-points, spin-polarised) on 4 vCPUs (AMD EPYC).", "r²SCAN+D3 relaxation (12 atoms, 48 k-points, 7 steps): 31 s on 4 vCPUs (AMD EPYC).", "r²SCAN+D3 single point with band energies, 2 runs (12 atoms, 48 k-points): 10 s (bands at 28 k-points) and 16 s (bands at 83 k-points) on 4 vCPUs (AMD EPYC).", "s-dftd3, D3 dispersion energies at several volumes (12 atoms): 2 s on 4 vCPUs (Intel Xeon).", "Together these used 6.1 vCPU-minutes."]}}